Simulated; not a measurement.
{"formula": "CaCoAuP", "space_group": "P4/nmm", "property": "magnetic ground state among collinear orders", "method": {"name": "r²SCAN", "program": "dft", "known_error": "On metals of V to Ni other than oxides and halides in our tests, it told rightly whether a magnet has a net moment or is an antiferromagnet in 82 of 96, made strong magnets' net moments 14% too large on average, and gave moments to 13 of 22 that have no magnetic order. Its competing phases and elements may have used any of our builds. Put on one zero, their energies agreed within 0.13 meV per atom in nine of ten, but about one magnetic run in fifty ended in another state."}, "notes": ["The moments are spins alone, and a site's is that within a sphere whose radius is about 0.4 of its atom's shortest bond.", "The values with spin–orbit coupling rest on a further run, with no atom moved and the spins started along c. All the others leave it out.", "r²SCAN puts the magnetic metals Cr, Fe and Co too low in energy beside many of their compounds, so one that has been made can seem unstable, most of all where that element is among its competing phases.", "Plain r²SCAN's moments in the antiferromagnetic metals that we tested were about right where the measured ones are large, but 1 to 2 μB too high where those are about 2 μB or less. Plain r²SCAN also gives moments, small or large, to many metals that have no magnetic order."], "caution": "Some of these results are doubtful; see the notes after them.", "structure": {"origin_choice": 2, "cell": {"a": 3.813, "c": 9.95}, "sites": [["Ca", "2c", 0.25, 0.25, 0.2503], ["Co", "2a", 0.75, 0.25, 0], ["Au", "2b", 0.75, 0.25, 0.5], ["P", "2c", 0.25, 0.25, 0.8867]], "relaxed_in": "r²SCAN", "starting_structure": "a calculated one from the Alexandria database"}, "values": {"magnetic_order": "antiferromagnetic", "kind_of_order_is_decided_in_this_method": false, "net_moment_μB_per_formula_unit": 0.0, "site_moments_μB": {"Co": [0.66, -0.66]}, "with_spin_orbit": {"sizes_of_spin_moments_μB": {"Co": 0.65}}, "without_it_on_the_same_k_points": {"sizes_of_spin_moments_μB": {"Co": 0.65}}, "list_of_orders": [{"order": "spins opposed in none of the Co–Co pairs at 2.70 Å and half at 9.95 Å", "energy_meV_per_magnetic_atom": -1.7}, {"order": "the ground state's order (spins opposed in none of the Co–Co pairs at 2.70 Å and all at 9.95 Å)", "energy_meV_per_magnetic_atom": -0.6}, {"order": "parallel spins", "energy_meV_per_magnetic_atom": 0}, {"order": "spins opposed in half of the Co–Co pairs at 2.70 Å and all at 9.95 Å", "energy_meV_per_magnetic_atom": 32}, {"order": "spins opposed in all of the Co–Co pairs at 2.70 Å and none at 9.95 Å (0.2 μB on Co)", "energy_meV_per_magnetic_atom": 92}]}, "ground_state": {"method": "r²SCAN", "program": "dft", "energy_above_hull_meV_per_atom": 48}, "notes_on_the_results": {"notes": ["By their coarse meshes of k-points, the list's energies can be several meV off.", "The magnetic order is undecided, since the lowest states are too close to rank with confidence. One of them has a net moment of 0.7 μB per formula unit, and the values are for another. Spins are parallel out to 9.72 Å, and opposed in all of the Co–Co pairs at 9.95 Å and in all at 10.31 Å. The spins form alternating (001) layers, 10.0 Å apart.", "This is the lowest state found from 13 collinear starts. The list's distances and energies, per Co, are from rougher runs with fewer k-points, on the structure relaxed from parallel spins. With the full k-points, and relaxed only where that promised a gain, this state lies 2.1 meV per Co below parallel spins. Relaxing this order promised next to no gain, so its structure is the one to which the parallel start relaxed. The order that is lowest in the list ends 0.9 meV per Co above this one. The list leaves out further states, from +32 up."]}}